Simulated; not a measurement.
{"formula": "CaMg2Al9", "space_group": "R-3m", "property": "optical response and colour of a metal", "method": {"name": "r²SCAN", "program": "dft", "known_error": "In our tests on 21 metals, its reflectance near 633 nm missed the measured one by 4 percentage points in the median, but by 19 to 28 in copper, TiN and AuAl₂, and in an earlier test by 38 in VN."}, "notes": ["The spectrum is that of independent particles, without local fields or spin–orbit coupling. The free electrons' damping isn't calculated, but taken as 0.1 eV. The transitions between bands are smeared by 0.1 eV, and their lifetimes, which would smooth peaks and dips, are left out.", "A reflectance is a flat surface's at normal incidence, and the colour is that of its mirror reflection in daylight. They and ε are means over polarisations. The film is free-standing and has that mean ε, and the sunlight is AM1.5G. The sphere is far smaller than the wavelength, and a value for a range is a mean over photon energy.", "The lowest plasmon is taken as the first energy at which ε₁ rises through zero with an ε₂ under 2, or under 5 if that zero is sharp. The strongest peak of energy loss can lie far higher. Over 8 eV ε₁ often grazes zero, so the plasmon can be many eV wide, and another zero could have counted. Its energy hasn't been tested against measurement."], "structure": {"cell": {"a": 5.476, "c": 26.315}, "sites": [["Ca", "3a", 0, 0, 0], ["Mg", "6c", 0, 0, 0.1449], ["Al", "3b", 0, 0, 0.5], ["Al", "6c", 0, 0, 0.3347], ["Al", "18h", 0.1643, 0.8357, 0.2487]], "relaxed_in": "r²SCAN", "starting_structure": "a calculated one from the Alexandria database"}, "values": {"unscreened_plasma_energy_of_free_electrons_eV": 6.2, "least_unscreened_plasma_energy_over_polarisations_eV": 5.94, "polarisation_of_plasmon_and_onset": "along c", "lowest_plasmon_eV": 14.03, "interband_onset_eV": null, "reflectance_percent": {"450 nm": 78, "550 nm": 79, "633 nm": 78, "650 nm": 78}, "permittivity_at_633_nm": {"ε1": -26, "ε2": 27}, "interband_ε2": {"0.5 eV": 200, "0.75 eV": 107, "1 eV": 60, "1.25 eV": 42, "1.5 eV": 33, "2 eV": 26, "3 eV": 11, "5 eV": 2.5}, "plasmonic_quality_−ε1/ε2_at_633_nm": 0.95, "colour_CIELAB": {"L*": 91, "a*": 0, "b*": 0, "C*": 0}, "sunlight_absorbed_by_an_opaque_piece_percent": 19, "daylight_through_a_10_nm_film_percent": 13, "width_of_hyperbolic_range_eV": 0.0, "absorption_of_a_small_sphere_in_water_um2_per_um3": {"400 to 700 nm": 7.1, "700 to 1350 nm": 2.0}, "mean_interband_ε2_from_800_to_2500_nm": 78}, "ground_state": {"method": "r²SCAN", "program": "dft", "energy_above_hull_meV_per_atom": 29, "magnetic_order": "none"}, "notes_on_the_results": {"notes": ["The free electrons' plasma energy is 6.20 eV (5.9 across c and 6.7 along c). The plasmon is given for light polarised along c, where the crystal conducts best. With the transitions between bands, the lowest plasmon lies at 14.03 eV, where that polarisation's ε₁ rises through zero and ε₂, with the free electrons' part, is 0.06.", "For light polarised along c, the ε₂ of the transitions between bands is already over 1 at 0.3 eV, the lowest energy that is looked at, so no onset is given. A clear window, in which it stays under 1 just above the plasmon, is looked for only where the plasmon lies under 5 eV.", "At 633 nm, by axis, ε is −21 + 30i across c and −35 + 22i along c. Depending on the polarisation, it reflects 74% across c and 85% along c, a contrast of 10 points by the unrounded values.", "The absorption of a small sphere of it in water has no strong, clear peak between 0.5 and 5 eV, but rises to 78 μm² per μm³ by 5 eV. The sphere's plasmon needs ε₁ near −3.5 and a small ε₂."]}, "run_times": {"this_property": ["r²SCAN single point with independent-particle optics (12 atoms, 256 k-points, 103 bands, k·p interpolation between the k-points): 66 s on 4 vCPUs (AMD EPYC)."]}}